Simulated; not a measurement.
{"formula": "Ba2ZnGe2", "space_group": "C2/m", "property": "optical response and colour of a metal", "method": {"name": "r²SCAN", "program": "dft", "known_error": "In our tests on 21 metals, its reflectance near 633 nm missed the measured one by 4 percentage points in the median, but by 19 to 28 in copper, TiN and AuAl₂, and in an earlier test by 38 in VN."}, "notes": ["The spectrum is that of independent particles, without local fields or spin–orbit coupling. The free electrons' damping isn't calculated, but taken as 0.1 eV. The transitions between bands are smeared by 0.1 eV, and their lifetimes, which would smooth peaks and dips, are left out.", "A reflectance is a flat surface's at normal incidence, and the colour is that of its mirror reflection in daylight. They and ε are means over polarisations. The film is free-standing and has that mean ε, and the sunlight is AM1.5G. The sphere is far smaller than the wavelength, and a value for a range is a mean over photon energy."], "caution": "Some of these results are doubtful; see the notes after them.", "values": {"unscreened_plasma_energy_of_free_electrons_eV": null, "polarisation_of_plasmon_and_onset": "none, as they are those of the mean ε", "lowest_plasmon_eV": null, "interband_onset_eV": null, "reflectance_percent": {"450 nm": 51, "550 nm": 51, "633 nm": 50, "650 nm": 50}, "permittivity_at_633_nm": {"ε1": 13, "ε2": 22}, "interband_ε2": {"0.5 eV": 11, "0.75 eV": 9.7, "1 eV": 11, "1.25 eV": 16, "1.5 eV": 18, "2 eV": 23, "3 eV": 17, "5 eV": 5.8}, "colour_CIELAB": {"L*": 77, "a*": 1, "b*": 0, "C*": 1}, "sunlight_absorbed_by_an_opaque_piece_percent": 51, "daylight_through_a_10_nm_film_percent": 20, "width_of_hyperbolic_range_eV": 0.0, "absorption_of_a_small_sphere_in_water_um2_per_um3": {"400 to 700 nm": 11, "700 to 1350 nm": 3.0}, "mean_interband_ε2_from_800_to_2500_nm": 13}, "structure": {"cell": {"a": 11.32, "b": 5.011, "c": 11.662, "beta": 120.87}, "sites": [["Ba", "4i", 0.0124, 0, 0.3306], ["Ba", "4i", 0.1911, 0, 0.1098], ["Zn", "4i", 0.2839, 0, 0.6469], ["Ge", "4i", 0.3637, 0, 0.454], ["Ge", "4i", 0.4938, 0, 0.1114]], "relaxed_in": "r²SCAN", "starting_structure": "a guess, made by putting other elements into a known structure and scaling its cell"}, "ground_state": {"method": "r²SCAN", "program": "dft", "energy_above_hull_meV_per_atom": 73, "magnetic_order": "none"}, "notes_on_the_results": {"notes": ["In this method it is a semimetal, whose few free carriers depend on how the Fermi level is smeared. Their plasma energy comes out about 0.8 eV (1.1 along b, 0.8 at 55° from c and 0.6 at 24° from a), which is too rough to count as a value, and the plasmon gets none either.", "Up to 8 eV, the mean ε₂ of the transitions between bands has a local peak of 24 at 2.1 eV. It is already over 1 at 0.3 eV, the lowest energy that is looked at, so no onset is given.", "At 633 nm, depending on the polarisation, the reflectance runs from 48 to 51%, a contrast of 3 points.", "The absorption of a small sphere of it in water has no strong, clear peak between 0.5 and 5 eV, but rises to 90 μm² per μm³ by 5 eV. The sphere's plasmon needs ε₁ near −3.5 and a small ε₂.", "From 2.83 eV to 3.07 eV, ε₁ is negative for one polarisation and positive for another. But to count as hyperbolic it has to be larger in size than ε₂ in both, and no such range is 0.05 eV wide. Within that stretch it comes nearest at 2.88 eV, where ε is −0.80 + 19i at 10° from a and 0.67 + 17i along b."]}, "run_times": {"this_property": ["r²SCAN single point with independent-particle optics (10 atoms, 240 k-points, 120-point k-mesh for the optics, 159 bands, k·p interpolation between the k-points): 54 s on 16 vCPUs (AMD EPYC)."]}}